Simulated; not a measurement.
{"formula": "VS2", "space_group": "C2/m", "property": "Bader charges", "method": {"name": "r²SCAN+rVV10, with Bader's analysis of the density", "program": "our DFT code", "known_error": "In our tests on over 100 crystals, our DFT code's and VASP's mean charges of an element differed by 0.01 e in the median, and by about 0.3 e at most, in perchlorates, where our DFT code's match a calculation with all the electrons."}, "notes": ["A Bader charge is not an oxidation state: in a salt it's usually smaller, and in an alloy it also counts how the atoms share the space.", "Our own script averages the atoms' charges, and gives any maximum of the density on a bond between two like atoms of a non-metal or metalloid to those atoms.", "Electrons between the atoms, as in an electride, count as an atom's unless the density has a maximum there.", "The remaining notes are on the crystal's structure and ground state.", "r²SCAN+rVV10 can give a metal moments that are too large, or that the real one lacks, and can choose the wrong order."], "caution": "The crystal's structure or ground state is in some doubt; see the notes after the results.", "structure": {"cell": {"a": 12.029, "b": 3.243, "c": 5.632, "beta": 99}, "sites": [["V", "4i", 0.2498, 0, 0.2434], ["S", "4i", 0.1282, 0, 0.8761], ["S", "4i", 0.3685, 0, 0.6226]], "relaxed_in": "r²SCAN+rVV10", "starting_structure": "a calculated one from the Materials Project"}, "values": {"mean_charges_e": {"V": 1.58, "S": -0.79}, "mean_basin_volumes_Å3": {"V": 8.6, "S": 22.8}}, "ground_state": {"method": "r²SCAN+rVV10", "program": "our DFT code", "energy_above_hull_meV_per_atom": 34, "magnetic_order": "ferromagnetic", "kind_of_order_is_decided_in_this_method": false}, "notes_on_the_results": {"notes": ["The remaining notes are on the crystal's structure and ground state.", "The crystal's relaxation began in space group R-3m with 3 atoms in the primitive cell, and didn't keep that symmetry.", "Another structure of this formula, one from the Materials Project in space group P6_3/mmc, lies 20 meV per atom below the crystal.", "The ground state's bands, in r²SCAN+rVV10, touch or overlap only slightly, and that functional can close a real gap."]}, "run_times": {"this_property": ["Our DFT code, r²SCAN+rVV10 single point with Bader charges (12 atoms, 1,200 k-points, spin-polarised): 2.2 min on 16 vCPUs (AMD EPYC)."]}}